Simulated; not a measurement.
{"formula": "Li3GdAt6", "space_group": "C2", "property": "band gap", "method": {"name": "HSE06, without phonons or spin–orbit coupling, but for the values that name the coupling", "program": "dft", "known_error": "We have no test against measurement on compounds of At, and in our tests on ten ionic halides to which it gave 4 to 6 eV, HSE06 was 1.1 to 2.6 eV narrower than the measured band gap."}, "notes": ["The least direct gap is taken within one spin.", "That is with the moments along c, and is only an estimate, since a magnet's band edges may be other states in the two methods.", "Coordinates of k are in the reciprocal axes of the conventional cell.", "The remaining notes are on the crystal's structure and ground state.", "Nearly all the compounds of At from which the hull is built are copies of like elements' compounds, so a missing competing phase is likelier than usual.", "Spin–orbit coupling, left out unless a result names it, is strong in At. In our r²SCAN tests it raised four astatides' formation energies by 0.2 eV per At atom, lowered KAtF₄'s by as much, and narrowed the astatides' gaps by up to 0.9 eV.", "r²SCAN+rVV10 can choose the wrong magnetic order, or give one to a crystal that really has none."], "caution": "The crystal's structure or ground state is in some doubt; see the notes after the results.", "values": {"band_gap_eV": 3.29, "gap_type": "indirect", "valence_top_at": "Γ", "conduction_bottom_at": "zone-boundary point k = (0, 1, 0)", "least_direct_gap_eV": 3.39, "least_direct_gap_at": "zone-boundary point k = (0, 1, 0)", "band_gap_with_spin_orbit_eV": 2.33}, "structure": {"cell": {"a": 7.596, "b": 13.176, "c": 7.601, "beta": 109.09}, "sites": [["Li", "2a", 0, 0, 0], ["Li", "2a", 0, 0.3458, 0], ["Li", "2b", 0, 0.8275, 0.5], ["Gd", "2a", 0, 0.6761, 0], ["At", "4c", 0.2484, 0.845, 0.2578], ["At", "4c", 0.2413, 0.1782, 0.2492], ["At", "4c", 0.2521, 0.507, 0.2486]], "relaxed_in": "r²SCAN+rVV10", "starting_structure": "a guess, made by putting other elements into another crystal's structure, with its cell estimated from like compounds, by learned potentials and a fit to DFT's volumes"}, "ground_state": {"method": "r²SCAN+rVV10", "program": "dft", "energy_above_hull_meV_per_atom": 2, "band_gap_eV": 2.13, "band_gap_with_spin_orbit_eV": 1.17, "magnetic_order": "ferromagnetic", "kind_of_order_is_decided_in_this_method": false}, "notes_on_the_results": {"notes": ["Both edges belong to the majority spin.", "The gap with spin–orbit coupling is HSE06's, less the 0.96 eV that the coupling takes from the gap in r²SCAN+rVV10 on this structure.", "The remaining notes are on the crystal's structure and ground state.", "The magnetic order is undecided, since the lowest states are too close to rank with confidence. The spins lie 7.6 Å or more apart and hardly couple, so they would be paramagnetic at all but the lowest temperatures."]}, "run_times": {"this_property": ["HSE06 single point with band energies (10 atoms, 3×3×3 k-mesh, bands at 6 k-points, spin-polarised): 2.1 min on 16 vCPUs (Intel Xeon)."]}}